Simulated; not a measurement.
{"formula": "Ag8SiS6", "space_group": "Pna2_1", "property": "relaxed structure and ground state", "method": {"name": "r²SCAN", "program": "ABINIT 10.8.3", "in_general": "The crystal is relaxed with density functional theory in ABINIT, a plane-wave PAW code, using r²SCAN, a meta-GGA functional, with spin. DFT starts from a learned potential's guess (PET-MAD or PET-OMat) where that lies near the starting structure, and from the starting structure too where the guess goes far. A few collinear magnetic orders are tried wherever a moment survives, and the relaxation keeps the starting symmetry unless such an order lowers it. All this is at 0 K, for perfectly ordered crystals, without zero-point energy, spin–orbit coupling, a Hubbard U or long-range dispersion forces. ABINIT's PAW files are the JTH set, which was made with PBE."}, "structure": {"cell": {"a": 15.082, "b": 7.466, "c": 10.564}, "sites": [["Ag", "4a", 0.0127, 0.0148, 0], ["Ag", "4a", 0.0608, 0.2328, 0.2257], ["Ag", "4a", 0.0691, 0.5723, 0.9059], ["Ag", "4a", 0.0889, 0.6075, 0.5817], ["Ag", "4a", 0.1321, 0.268, 0.7569], ["Ag", "4a", 0.2247, 1.0045, 0.9731], ["Ag", "4a", 0.2312, 0.8774, 0.5763], ["Ag", "4a", 0.2408, 0.6297, 0.79], ["Si", "4a", 0.1233, 0.7317, 0.2382], ["S", "4a", 0.0078, 0.7272, 0.1214], ["S", "4a", 0.114, 0.8266, 0.7561], ["S", "4a", 0.1214, 0.502, 0.3593], ["S", "4a", 0.1198, 0.2695, -0.0057], ["S", "4a", 0.1276, 0.9637, 0.3584], ["S", "4a", 0.2361, 0.728, 0.1171]], "relaxed_in": "r²SCAN", "starting_structure": "a measured one from the Crystallography Open Database", "before_relaxation": {"space_group": "Pna2_1", "cell": {"a": 15.024, "b": 7.428, "c": 10.533}, "sites": [["Ag", "4a", 0.0158, 0.0078, 0], ["Ag", "4a", 0.0637, 0.2269, 0.2363], ["Ag", "4a", 0.0714, 0.5629, 0.9174], ["Ag", "4a", 0.0784, 0.5937, 0.5898], ["Ag", "4a", 0.1269, 0.2193, 0.7771], ["Ag", "4a", 0.2237, 0.9933, 0.9751], ["Ag", "4a", 0.2279, 0.8862, 0.5801], ["Ag", "4a", 0.2399, 0.6138, 0.7905], ["Si", "4a", 0.1235, 0.7294, 0.2498], ["S", "4a", 0.01, 0.7291, 0.1302], ["S", "4a", 0.114, 0.811, 0.7609], ["S", "4a", 0.1222, 0.4943, 0.3654], ["S", "4a", 0.1227, 0.2663, 0.0009], ["S", "4a", 0.1277, 0.9569, 0.3667], ["S", "4a", 0.2358, 0.7335, 0.1281]]}}, "values": {"volume_Å3_per_atom": 19.83, "density_g_per_cm3": 6.05, "formation_energy_eV_per_atom": -0.293, "band_gap_eV": 1.06, "least_direct_gap_eV": 1.06, "magnetic_order": "none"}, "measured": ["Measured at an unlisted temperature: a = 15.024 Å, b = 7.428 Å and c = 10.533 Å (Zeitschrift für Naturforschung B 32, 373, 1977; COD 7209375). The relaxed volume is 1.2% larger. In the measured cell, the relaxed fractional coordinates put the farthest atom 0.39 Å from its measured place. One Ag atom's 2 nearest Ag in the measured crystal lie at a mean of 3.09 Å, and in the relaxed one the same atoms lie at a mean of 3.27 Å. Either the calculation or the measurement may be at fault, since published coordinates are often much less sure than the cell."], "notes_on_the_results": {"notes": ["Relaxed Ag₈SiS₆: space group Pna2_1, 60 atoms in the primitive cell, 19.83 Å³ per atom, 6.05 g/cm³", "Neighbours: Ag1 and Ag6 have 4 S (3 at 2.50 to 2.62 and 1 at 3.13 to 3.31 Å) and 3 Ag at 2.98 to 3.32 Å [AgS₄, with angles of 87 to 133°; more S from 3.52 Å]. Ag2 has 4 S (2 at 2.62, 1 at 2.65 and 1 at 2.69 Å) and 4 Ag at 2.97 to 3.16 Å [AgS₄ tetrahedron, angles 99 to 118°]. Ag3 and Ag7 have 4 S at 2.54 to 2.97 Å and 3 Ag at 2.90 to 3.10 Å [AgS₄, with angles of 84 to 143°]. Ag4 has 3 S (1 at 2.49, 1 at 2.53 and 1 at 2.92 Å, the nearest two 150° apart) and 5 Ag at 2.94 to 3.21 Å [1 more S at 3.41 Å]. Ag5 has 4 S (3 at 2.49 to 2.55 and 1 at 3.31 Å) and 4 Ag at 2.92 to 3.32 Å. Ag8 has 2 S at 2.44 and 2.45 Å (170° apart) and 5 Ag at 2.90 to 3.18 Å. Si has 4 S (2 at 2.13, 1 at 2.14 and 1 at 2.15 Å) [SiS₄ tetrahedron]. S1 and S5 have 1 Si at 2.13 to 2.15 Å and 4 Ag at 2.45 to 2.92 Å. S2 has 8 Ag (5 at 2.44 to 2.69 and 3 at 3.13 to 3.31 Å). S3 has 1 Si at 2.14 Å and 4 Ag (1 at 2.53, 2 at 2.62 and 1 at 2.97 Å). S4 has 6 Ag at 2.50 to 2.62 Å. S6 has 1 Si at 2.13 Å and 3 Ag (1 at 2.49, 1 at 2.57 and 1 at 2.70 Å). The shortest Ag–Si distance is 3.65 Å.", "DFT ends in this structure both from the starting structure and from a learned potential's guess.", "Formation energy: −0.293 eV per atom, from fcc Ag (space group Fm-3m), Si (space group Fd-3m) and orthorhombic S₈ (space group Fddd).", "Magnetism: no moments survive from a start with parallel spins.", "Band gap (r²SCAN): 1.06 eV, direct, at Γ."]}, "run_times": {"this_calculation": ["The learned potential PET-MAD, first guess at the structure, which DFT may not use (60 atoms): 17 s on 4 vCPUs (Intel Xeon).", "ABINIT, r²SCAN single point, 3 runs (60 atoms): from 26 min to 34 min (both of those: 4 k-points, spin-polarised, light settings) on 16 vCPUs, summing to 92 min.", "The learned potential PET-OMat, finite-difference Hessian to precondition DFT's relaxation, 2 runs (60 atoms): 28 to 32 s each on 4 vCPUs (AMD EPYC).", "ABINIT, r²SCAN relaxation, 2 runs (60 atoms, 4 k-points): 67 min (4 steps) and 4.0 h (9 steps) on 16 vCPUs.", "ABINIT, r²SCAN single point with band energies (60 atoms, 12 k-points, bands at 39 k-points): 54 min on 16 vCPUs (Intel Xeon).", "Together these used 121 vCPU-hours."]}}